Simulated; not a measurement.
{"material": "amorphous B₀.₈Hf₀.₂O₁.₆ on monolayer MoTe₂", "family": "amorphous insulators on monolayer channels", "design": {"channel": "MoTe2", "host": "B", "guest": "Hf", "share": 0.2, "nitrogen": 0}, "what": "one periodic stack of amorphous B₀.₈Hf₀.₂O₁.₆ and monolayer MoTe₂, with two interfaces", "formula": "Hf13Mo12B52H8O108Te24", "method": "A stack is periodic, with one perfect trigonal prismatic sheet of 12 formula units between the two faces of a film of the insulator. The film was melted and quenched alone by the learned potential PET-MAD, with every mass set to 25 u, and four hydrogens on each face, which extra anions balance (two H₂O in an oxide). Restraints kept it within 21 Å, the anions apart, and each hydrogen on an anion near its face. That potential, with D3's dispersion, laid the sheet on the film and set the stack's height. Then r²SCAN+rVV10 relaxed its atoms for up to about eight steps at Γ, and r²SCAN at one other k-point lined up the sheet and the film's middle by the potentials at their atoms. The insulator's edges are medians over 6 cells of the glass alone, which PET-MAD quenched and r²SCAN relaxed. They are from PBE0 with 1/ε∞ of exact exchange, in one snapshot of PET-MAD's zero-point and 300 K vibrations. The sheet is cut from the 2H crystal, as r²SCAN+rVV10 relaxes that. Its edges are the free sheet's in HSE06, each moved as spin–orbit coupling moves r²SCAN's. The code is our DFT code, but for the crystal, the spin–orbit shifts and the glass's ε∞, which are VASP's.", "check_against_measurements": {"summary": "This method failed its check, against 20 barriers for holes by photoemission on MoS₂ and WS₂ of one or more layers. A change of insulator was 1.31 eV off (root mean square), where 0.5 was allowed and predicting no change gives 1.28. The values were 1.0 eV off, and the worst, one each of TiO₂ and ZnO, 2.5 eV. Three changes of channel on silica were 0.95 eV off, against 0.57. Six conduction edges by internal photoemission were from 0.4 eV too low to 1.4 eV too high. These figures are from before hydrogen was tethered to the anions in the melt. The channel's gap, which the barrier for electrons subtracts, is unchecked, as are the density, the permittivity and the bonds.", "properties": {}}, "caveats": ["The barriers rest on the dipoles of the film's faces, which the potential and the assumed amount of hydrogen set, and the standard errors leave that out. The potential feels no long-range field, and nothing keeps a film unpolarised. So a stack's barriers are for the film's middle, between faces whose own can differ by 2 eV. An insulator that is grown on a sheet may meet it quite differently, and its screening of the sheet's gap isn't included.", "A stack has a gap if r²SCAN gives it over 0.3 eV at its one k-point. The others are averaged in, and the mean is unsound if they are the majority.", "By our own rule, a cell is partly crystallised if its cations' strongest Bragg peak is over half a perfect crystal's. Glassy ones have 0.15 to 0.4 of it, and some lie between.", "The hybrid's gaps of these glasses can miss those of real films by about 2 eV either way. Silica's is 9.9 eV against a measured 8.9 (Afanas'ev and Stesmans, 2000).", "The quick quench leaves defects in some films, such as molecules of water, or silicon with under four anions."], "this_stack": {"electron_barrier_ev": 2.384, "hole_barrier_ev": 5.281, "r2scan_gap_at_one_k_point_ev": 1.53}, "mean_of_all_stacks": {"electron_barrier_ev": 2.678, "hole_barrier_ev": 4.985, "percent_with_a_gap": 100.0}, "partly_crystallised": false, "strongest_bragg_peak_of_the_cations": 0.121, "closest_pair_across_without_hydrogen": {"atoms": "Te–O", "angstrom": 3.34}, "hydrogens_on_no_anion": 0, "oxygens_with_two_or_more_hydrogens": 1, "quench_ps": 15.3, "structure_from_learned_potential": {"lattice_angstrom": [[12.271, 0.0, 0.0], [-6.135, 10.627, 0.0], [0.0, 0.0, 28.499]], "sites_fractional": [["Mo", 0.1861, 0.668, 0.0516], ["Te", 0.8532, 0.3354, 0.9896], ["Te", 0.8526, 0.3349, 0.1155], ["Mo", 0.3539, 0.0021, 0.0514], ["Te", 0.0198, 0.6675, 0.9886], ["Te", 0.0211, 0.669, 0.115], ["Mo", 0.1867, 0.1685, 0.0518], ["Te", 0.8532, 0.8346, 0.9893], ["Te", 0.8545, 0.8356, 0.1153], ["Mo", 0.3539, 0.5013, 0.0527], ["Te", 0.0194, 0.1679, 0.9892], ["Te", 0.0203, 0.1681, 0.1153], ["Mo", 0.5213, 0.835, 0.0517], ["Te", 0.1877, 0.5007, 0.9898], ["Te", 0.1862, 0.5021, 0.1152], ["Mo", 0.5202, 0.3352, 0.0522], ["Te", 0.1866, 0.0012, 0.9885], ["Te", 0.1872, 0.002, 0.1142], ["Mo", 0.6872, 0.6684, 0.0526], ["Te", 0.3537, 0.3351, 0.9889], ["Te", 0.3529, 0.3341, 0.1152], ["Mo", 0.8535, 0.002, 0.0523], ["Te", 0.5204, 0.6671, 0.9893], ["Te", 0.5205, 0.6689, 0.1155], ["Mo", 0.686, 0.1685, 0.0524], ["Te", 0.354, 0.8345, 0.9887], ["Te", 0.3544, 0.8345, 0.1133], ["Mo", 0.8537, 0.5023, 0.0525], ["Te", 0.5207, 0.1696, 0.9887], ["Te", 0.519, 0.168, 0.1152], ["Mo", 0.0204, 0.8347, 0.0518], ["Te", 0.6872, 0.5023, 0.9894], ["Te", 0.6866, 0.5015, 0.1155], ["Mo", 0.0195, 0.3347, 0.0526], ["Te", 0.6872, 0.0025, 0.9891], ["Te", 0.6863, 0.0016, 0.1152], ["O", 0.5706, 0.0738, 0.5195], ["O", 0.8499, 0.7538, 0.238], ["O", 0.1577, 0.9314, 0.5314], ["O", 0.0984, 0.2727, 0.788], ["B", 0.2203, 0.2322, 0.4793], ["B", 0.695, 0.7028, 0.4818], ["O", 0.9475, 0.877, 0.6255], ["B", 0.1737, 0.874, 0.2346], ["O", 0.1809, 0.1825, 0.5218], ["O", 0.8526, 0.7023, 0.3925], ["B", 0.1501, 0.8898, 0.6775], ["B", 0.6245, 0.4683, 0.8494], ["O", 0.0428, 0.0603, 0.5807], ["B", 0.2885, 0.039, 0.3814], ["B", 0.4624, 0.8523, 0.6847], ["O", 0.118, 0.5615, 0.8864], ["O", 0.0601, 0.8353, 0.2132], ["O", 0.9329, 0.1089, 0.2783], ["B", 0.0276, 0.447, 0.8682], ["Hf", 0.5336, 0.1229, 0.7252], ["O", 0.757, 0.1653, 0.62], ["O", 0.532, 0.4606, 0.8219], ["O", 0.5519, 0.3645, 0.457], ["O", 0.3949, 0.4585, 0.3746], ["B", 0.6841, 0.2167, 0.6167], ["O", 0.9277, 0.4732, 0.3618], ["O", 0.0069, 0.338, 0.8899], ["Hf", 0.2114, 0.7827, 0.3327], ["O", 0.9418, 0.2267, 0.7324], ["O", 0.3768, 0.7248, 0.6878], ["O", 0.2307, 0.4545, 0.5064], ["O", 0.4753, 0.8741, 0.4817], ["O", 0.5969, 0.906, 0.2913], ["B", 0.0382, 0.483, 0.3462], ["B", 0.0689, 0.0162, 0.3681], ["Hf", 0.7426, 0.0168, 0.6518], ["O", 0.3869, 0.6741, 0.6088], ["Hf", 0.5853, 0.0073, 0.3548], ["O", 0.5738, 0.8836, 0.6619], ["O", 0.3354, 0.2613, 0.4598], ["O", 0.3483, 0.348, 0.7419], ["B", 0.3838, 0.4318, 0.326], ["Hf", 0.947, 0.194, 0.341], ["O", 0.5535, 0.034, 0.4214], ["B", 0.3592, 0.446, 0.6342], ["O", 0.3699, 0.5318, 0.6691], ["B", 0.7192, 0.6076, 0.5572], ["O", 0.4504, 0.0754, 0.7866], ["O", 0.4028, 0.8409, 0.3188], ["O", 0.4142, 0.6115, 0.7838], ["O", 0.9556, 0.7888, 0.5009], ["B", 0.9688, 0.8548, 0.2315], ["O", 0.5756, 0.6921, 0.3382], ["O", 0.6207, 0.6666, 0.4435], ["O", 0.2266, 0.1166, 0.7719], ["O", 0.2472, 0.257, 0.8354], ["O", 0.6718, 0.2743, 0.4845], ["O", 0.0507, 0.6247, 0.4555], ["O", 0.0886, 0.1714, 0.7002], ["O", 0.1692, 0.0293, 0.3958], ["O", 0.6409, 0.2665, 0.2512], ["B", 0.6974, 0.4162, 0.6024], ["Hf", 0.2712, 0.248, 0.3819], ["O", 0.971, 0.9042, 0.3555], ["B", 0.042, 0.7723, 0.797], ["O", 0.1519, 0.2501, 0.4444], ["O", 0.6029, 0.3677, 0.8769], ["Hf", 0.9778, 0.5126, 0.7679], ["O", 0.7774, 0.7126, 0.5852], ["B", 0.9072, 0.9998, 0.2605], ["O", 0.0463, 0.7541, 0.3636], ["O", 0.7126, 0.1279, 0.7174], ["O", 0.4079, 0.1491, 0.5966], ["O", 0.196, 0.6661, 0.2621], ["B", 0.9343, 0.9695, 0.6024], ["B", 0.3927, 0.9505, 0.2255], ["O", 0.7903, 0.8266, 0.4844], ["O", 0.9632, 0.2166, 0.4109], ["O", 0.2991, 0.9375, 0.3747], ["O", 0.2979, 0.3101, 0.3168], ["O", 0.3741, 0.1638, 0.3762], ["O", 0.9973, 0.9747, 0.2423], ["O", 0.1742, 0.9883, 0.7091], ["Hf", 0.2932, 0.974, 0.5764], ["B", 0.8275, 0.6159, 0.817], ["O", 0.7089, 0.4947, 0.5664], ["O", 0.9288, 0.7363, 0.8184], ["B", 0.4126, 0.0794, 0.8304], ["B", 0.447, 0.2612, 0.4714], ["O", 0.8353, 0.3439, 0.7389], ["O", 0.2105, 0.9134, 0.6365], ["O", 0.6695, 0.6154, 0.5156], ["O", 0.9225, 0.5587, 0.7016], ["Hf", 0.7183, 0.4645, 0.7145], ["O", 0.0841, 0.5217, 0.5203], ["B", 0.4607, 0.1646, 0.6391], ["Hf", 0.9179, 0.5835, 0.4093], ["B", 0.3195, 0.5753, 0.8148], ["B", 0.3784, 0.6443, 0.6556], ["B", 0.6684, 0.3723, 0.4629], ["B", 0.2707, 0.1691, 0.8172], ["B", 0.9688, 0.1324, 0.7094], ["O", 0.2754, 0.9054, 0.2056], ["O", 0.6366, 0.5652, 0.7253], ["O", 0.1162, 0.9009, 0.7895], ["O", 0.2363, 0.7799, 0.8825], ["O", 0.2941, 0.6632, 0.8332], ["O", 0.5753, 0.1671, 0.6458], ["B", 0.1114, 0.4339, 0.503], ["B", 0.2017, 0.3299, 0.8169], ["O", 0.3579, 0.5998, 0.4491], ["B", 0.0392, 0.2614, 0.4468], ["B", 0.9606, 0.6688, 0.6792], ["O", 0.3382, 0.1309, 0.8424], ["O", 0.8764, 0.6673, 0.6473], ["O", 0.1468, 0.5991, 0.3476], ["B", 0.4788, 0.948, 0.5182], ["O", 0.4467, 0.1618, 0.4931], ["O", 0.7117, 0.316, 0.5886], ["Hf", 0.495, 0.6541, 0.4024], ["O", 0.5483, 0.1096, 0.3113], ["B", 0.4737, 0.8634, 0.2799], ["O", 0.0686, 0.7726, 0.6925], ["O", 0.7712, 0.4698, 0.4455], ["O", 0.5959, 0.3032, 0.7382], ["O", 0.7403, 0.579, 0.8519], ["O", 0.3863, 0.4866, 0.5885], ["B", 0.0712, 0.6171, 0.5016], ["O", 0.467, 0.0744, 0.2329], ["O", 0.4169, 0.6375, 0.5299], ["B", 0.9117, 0.8726, 0.4959], ["B", 0.9556, 0.7883, 0.37], ["O", 0.4523, 0.5129, 0.291], ["O", 0.3204, 0.3258, 0.6451], ["B", 0.7549, 0.7737, 0.2531], ["B", 0.054, 0.3263, 0.7578], ["Hf", 0.4855, 0.5066, 0.7631], ["B", 0.8656, 0.7519, 0.6199], ["O", 0.3916, 0.9016, 0.553], ["B", 0.5571, 0.63, 0.298], ["Hf", 0.2681, 0.2116, 0.6986], ["O", 0.7818, 0.897, 0.2589], ["O", 0.6387, 0.6751, 0.26], ["B", 0.8214, 0.2328, 0.7295], ["O", 0.5291, 0.8399, 0.4035], ["B", 0.0678, 0.8118, 0.5202], ["O", 0.2524, 0.4514, 0.8309], ["O", 0.0824, 0.6929, 0.7854], ["O", 0.8266, 0.9718, 0.6027], ["B", 0.5658, 0.1696, 0.4983], ["O", 0.0822, 0.1308, 0.3566], ["B", 0.2146, 0.6667, 0.8659], ["B", 0.5537, 0.1503, 0.2671], ["B", 0.52, 0.9169, 0.4377], ["O", 0.0928, 0.4456, 0.7495], ["O", 0.8671, 0.0252, 0.6984], ["B", 0.3376, 0.5675, 0.4944], ["O", 0.086, 0.7131, 0.5315], ["B", 0.3963, 0.5991, 0.5755], ["O", 0.0217, 0.3234, 0.4832], ["O", 0.4425, 0.9411, 0.7034], ["O", 0.445, 0.0274, 0.8669], ["O", 0.8162, 0.5343, 0.7819], ["O", 0.4037, 0.1567, 0.6814], ["B", 0.0685, 0.0771, 0.5342], ["O", 0.4307, 0.8626, 0.235], ["O", 0.1867, 0.8772, 0.2815], ["O", 0.7647, 0.1039, 0.3494], ["O", 0.6711, 0.4276, 0.6472], ["O", 0.9882, 0.0008, 0.5], ["B", 0.168, 0.9912, 0.758], ["O", 0.0357, 0.3768, 0.3286], ["O", 0.956, 0.4396, 0.8316], ["H", 0.698, 0.3166, 0.2756], ["H", 0.1924, 0.5903, 0.2737], ["H", 0.6695, 0.9106, 0.2735], ["H", 0.2662, 0.7066, 0.2404], ["H", 0.3119, 0.8506, 0.8697], ["H", 0.6797, 0.3822, 0.8914], ["H", 0.0713, 0.3563, 0.9129], ["H", 0.4207, 0.0482, 0.8963]]}, "structure_after_r2scan": {"lattice_angstrom": [[12.271, 0.0, 0.0], [-6.135, 10.627, 0.0], [0.0, 0.0, 28.499]], "sites_fractional": [["Mo", 0.24, 0.7063, 0.0511], ["Te", 0.9064, 0.3736, 0.9888], ["Te", 0.9076, 0.3735, 0.1145], ["Mo", 0.408, 0.0411, 0.0517], ["Te", 0.074, 0.7065, 0.9877], ["Te", 0.0746, 0.7064, 0.1146], ["Mo", 0.2413, 0.2073, 0.0512], ["Te", 0.9078, 0.873, 0.9885], ["Te", 0.9074, 0.8737, 0.1137], ["Mo", 0.4093, 0.5406, 0.0518], ["Te", 0.0749, 0.2066, 0.9883], ["Te", 0.0746, 0.2068, 0.1146], ["Mo", 0.5762, 0.8731, 0.0514], ["Te", 0.2424, 0.5399, 0.9888], ["Te", 0.241, 0.5401, 0.1144], ["Mo", 0.5747, 0.3729, 0.0517], ["Te", 0.2412, 0.04, 0.9882], ["Te", 0.2408, 0.0414, 0.1145], ["Mo", 0.7399, 0.706, 0.0514], ["Te", 0.4089, 0.374, 0.9883], ["Te", 0.4079, 0.373, 0.1148], ["Mo", 0.9078, 0.041, 0.0512], ["Te", 0.5745, 0.7063, 0.988], ["Te", 0.5751, 0.707, 0.1151], ["Mo", 0.74, 0.2058, 0.0518], ["Te", 0.4087, 0.8739, 0.9887], ["Te", 0.4087, 0.8733, 0.1136], ["Mo", 0.9081, 0.5413, 0.0516], ["Te", 0.5742, 0.2063, 0.9886], ["Te", 0.5742, 0.2066, 0.1152], ["Mo", 0.0751, 0.8728, 0.0515], ["Te", 0.7409, 0.5398, 0.9884], ["Te", 0.741, 0.5402, 0.1148], ["Mo", 0.0741, 0.3728, 0.0514], ["Te", 0.7412, 0.0405, 0.9881], ["Te", 0.7415, 0.0399, 0.1148], ["O", 0.5445, 0.0604, 0.5217], ["O", 0.8299, 0.7523, 0.241], ["O", 0.1444, 0.9679, 0.5246], ["O", 0.1077, 0.2698, 0.7866], ["B", 0.1801, 0.2336, 0.4873], ["B", 0.6819, 0.6895, 0.4783], ["O", 0.9318, 0.8573, 0.6284], ["B", 0.1496, 0.8738, 0.2374], ["O", 0.1279, 0.1925, 0.5294], ["O", 0.8034, 0.6874, 0.3874], ["B", 0.1507, 0.8969, 0.6728], ["B", 0.655, 0.4469, 0.85], ["O", 0.0068, 0.0451, 0.5864], ["B", 0.2487, 0.0206, 0.3901], ["B", 0.446, 0.837, 0.6823], ["O", 0.1405, 0.5586, 0.8769], ["O", 0.0417, 0.85, 0.2154], ["O", 0.8867, 0.0935, 0.2872], ["B", 0.0573, 0.4421, 0.8589], ["Hf", 0.5317, 0.1114, 0.7239], ["O", 0.7416, 0.1366, 0.6178], ["O", 0.5572, 0.4418, 0.826], ["O", 0.5029, 0.3399, 0.4607], ["O", 0.367, 0.4369, 0.3798], ["B", 0.6821, 0.2026, 0.6151], ["O", 0.8851, 0.4638, 0.3578], ["O", 0.0362, 0.3347, 0.8813], ["Hf", 0.1721, 0.7716, 0.335], ["O", 0.9416, 0.2143, 0.7337], ["O", 0.3492, 0.7146, 0.6757], ["O", 0.2142, 0.47, 0.5189], ["O", 0.4465, 0.8538, 0.4888], ["O", 0.5617, 0.8898, 0.3007], ["B", 0.999, 0.4735, 0.3466], ["B", 0.0283, 0.0072, 0.3711], ["Hf", 0.7276, 0.9958, 0.6558], ["O", 0.4065, 0.6702, 0.6015], ["Hf", 0.5474, 0.9934, 0.3611], ["O", 0.5654, 0.8583, 0.6721], ["O", 0.2879, 0.2358, 0.4712], ["O", 0.3682, 0.3439, 0.7418], ["B", 0.3655, 0.4033, 0.3322], ["Hf", 0.9079, 0.1869, 0.3475], ["O", 0.5043, 0.0081, 0.4278], ["B", 0.3492, 0.4339, 0.6317], ["O", 0.3349, 0.5154, 0.6616], ["B", 0.7379, 0.5965, 0.5482], ["O", 0.4456, 0.0644, 0.7842], ["O", 0.3647, 0.8285, 0.3248], ["O", 0.4514, 0.6082, 0.7834], ["O", 0.9524, 0.8214, 0.4866], ["B", 0.9448, 0.8592, 0.2343], ["O", 0.5281, 0.67, 0.339], ["O", 0.5948, 0.6474, 0.4439], ["O", 0.2296, 0.1098, 0.7725], ["O", 0.2567, 0.2542, 0.8342], ["O", 0.6324, 0.2563, 0.4829], ["O", 0.9962, 0.6155, 0.4536], ["O", 0.0918, 0.1678, 0.7016], ["O", 0.1285, 0.0177, 0.3981], ["O", 0.5967, 0.2584, 0.2607], ["B", 0.7118, 0.4106, 0.5998], ["Hf", 0.2361, 0.2311, 0.3901], ["O", 0.9307, 0.8969, 0.357], ["B", 0.0702, 0.7633, 0.7945], ["O", 0.1298, 0.2668, 0.4501], ["O", 0.6367, 0.3434, 0.8742], ["Hf", 0.0086, 0.512, 0.7583], ["O", 0.8096, 0.7068, 0.5723], ["B", 0.8685, 0.9879, 0.2675], ["O", 0.0013, 0.7422, 0.3618], ["O", 0.7154, 0.1212, 0.7165], ["O", 0.4134, 0.1613, 0.5969], ["O", 0.1574, 0.6595, 0.2662], ["B", 0.9044, 0.9425, 0.6069], ["B", 0.3659, 0.9354, 0.2302], ["O", 0.7599, 0.8179, 0.483], ["O", 0.938, 0.2287, 0.4165], ["O", 0.2533, 0.9167, 0.3822], ["O", 0.2773, 0.2801, 0.3245], ["O", 0.3393, 0.1444, 0.3924], ["O", 0.9636, 0.9748, 0.2476], ["O", 0.1759, 0.9876, 0.7081], ["Hf", 0.2815, 0.9999, 0.5698], ["B", 0.8581, 0.6005, 0.8159], ["O", 0.7152, 0.4815, 0.562], ["O", 0.9596, 0.7205, 0.8189], ["B", 0.418, 0.0736, 0.8294], ["B", 0.4021, 0.2385, 0.4787], ["O", 0.8487, 0.3433, 0.7299], ["O", 0.1971, 0.9362, 0.6295], ["O", 0.6861, 0.6014, 0.5065], ["O", 0.9437, 0.5602, 0.6945], ["Hf", 0.74, 0.4522, 0.7133], ["O", 0.0955, 0.5702, 0.5168], ["B", 0.4637, 0.1661, 0.6391], ["Hf", 0.8675, 0.5679, 0.4055], ["B", 0.3506, 0.5765, 0.8114], ["B", 0.3649, 0.6344, 0.647], ["B", 0.6213, 0.3494, 0.4601], ["B", 0.2771, 0.1633, 0.8173], ["B", 0.9705, 0.1247, 0.7089], ["O", 0.2492, 0.8894, 0.2102], ["O", 0.6589, 0.552, 0.7279], ["O", 0.1375, 0.8924, 0.7872], ["O", 0.262, 0.7766, 0.8784], ["O", 0.3285, 0.6666, 0.8292], ["O", 0.5758, 0.1634, 0.6448], ["B", 0.1066, 0.4688, 0.5046], ["B", 0.2135, 0.3275, 0.8142], ["O", 0.3243, 0.5757, 0.4506], ["B", 0.0215, 0.287, 0.4494], ["B", 0.9859, 0.6668, 0.6693], ["O", 0.3451, 0.1255, 0.8425], ["O", 0.9226, 0.6604, 0.6287], ["O", 0.1075, 0.5883, 0.3515], ["B", 0.4494, 0.9347, 0.5225], ["O", 0.4101, 0.1425, 0.5012], ["O", 0.72, 0.3054, 0.5877], ["Hf", 0.466, 0.6374, 0.405], ["O", 0.5096, 0.0957, 0.3188], ["B", 0.4392, 0.8482, 0.2869], ["O", 0.0833, 0.7758, 0.6867], ["O", 0.7157, 0.4403, 0.4363], ["O", 0.6092, 0.293, 0.7366], ["O", 0.7707, 0.5579, 0.8505], ["O", 0.4005, 0.4754, 0.5877], ["B", 0.057, 0.6444, 0.495], ["O", 0.4382, 0.0589, 0.2393], ["O", 0.4316, 0.6124, 0.5244], ["B", 0.8841, 0.8821, 0.4929], ["B", 0.9115, 0.777, 0.3681], ["O", 0.443, 0.4776, 0.2976], ["O", 0.3128, 0.315, 0.6446], ["B", 0.7302, 0.7603, 0.2587], ["B", 0.0642, 0.3176, 0.7537], ["Hf", 0.5128, 0.4918, 0.768], ["B", 0.887, 0.7398, 0.6105], ["O", 0.3582, 0.899, 0.5554], ["B", 0.5317, 0.6039, 0.3021], ["Hf", 0.2717, 0.2082, 0.6996], ["O", 0.7465, 0.8792, 0.2672], ["O", 0.6204, 0.6534, 0.267], ["B", 0.8272, 0.2266, 0.7268], ["O", 0.4967, 0.8206, 0.4094], ["B", 0.0633, 0.85, 0.5083], ["O", 0.2727, 0.4516, 0.8242], ["O", 0.113, 0.6884, 0.7789], ["O", 0.7887, 0.9272, 0.6064], ["B", 0.5332, 0.1529, 0.501], ["O", 0.0428, 0.1243, 0.3641], ["B", 0.2423, 0.6656, 0.8606], ["B", 0.5162, 0.1381, 0.2743], ["B", 0.4831, 0.8943, 0.4435], ["O", 0.1099, 0.4324, 0.737], ["O", 0.8708, 0.0188, 0.6951], ["B", 0.3259, 0.5562, 0.497], ["O", 0.0918, 0.7574, 0.5174], ["B", 0.4139, 0.5867, 0.5716], ["O", 0.0159, 0.3693, 0.48], ["O", 0.4312, 0.9326, 0.6977], ["O", 0.4607, 0.027, 0.8641], ["O", 0.8463, 0.5256, 0.7779], ["O", 0.4076, 0.1557, 0.6818], ["B", 0.0244, 0.0772, 0.5405], ["O", 0.4036, 0.8481, 0.2415], ["O", 0.1591, 0.8751, 0.2849], ["O", 0.7273, 0.0942, 0.3599], ["O", 0.697, 0.4325, 0.6449], ["O", 0.9412, 0.0061, 0.506], ["B", 0.1778, 0.9859, 0.7572], ["O", 0.9987, 0.3672, 0.3307], ["O", 0.9905, 0.4308, 0.8195], ["H", 0.6485, 0.3098, 0.2861], ["H", 0.153, 0.5807, 0.2739], ["H", 0.6334, 0.8916, 0.283], ["H", 0.2181, 0.6987, 0.241], ["H", 0.3408, 0.8485, 0.8685], ["H", 0.7116, 0.3555, 0.8898], ["H", 0.0878, 0.3521, 0.9089], ["H", 0.4435, 0.0472, 0.895]]}, "definitions": "The barrier for holes is the channel's valence edge less the insulator's, and that for electrons is the insulator's conduction edge less the channel's. By our own rule, the glass's valence edge passes over one filled level for every 20 anions, which in oxides usually puts it 0.2 to 0.7 eV under the highest, and with nitrogen can put it further. Its conduction edge passes over up to as many empty levels that are spread over fewer than ten atoms.", "run_times": ["r²SCAN and HSE06 on the channel in our DFT code, 2 runs (3 to 12 atoms): 17 to 235 s each on 16 vCPUs (AMD EPYC, Intel Xeon).", "melt, quench and vibrations of the glass with PET-MAD, 6 runs (117 atoms): 2,475 to 3,810 s each on 4 vCPUs (AMD EPYC).", "r²SCAN relaxation of the glass in our DFT code, 6 runs (117 atoms): 193 to 796 s each on 16 vCPUs (AMD EPYC).", "levels of the glass in our DFT code, once with HSE06 and twice with dielectric-dependent PBE0, 6 runs (117 atoms): 282 to 565 s each on 16 vCPUs (AMD EPYC, Intel Xeon).", "melt and quench of the film with PET-MAD, 16 runs (181 atoms): 1,785 to 5,230 s each on 4 vCPUs (AMD EPYC, Intel Xeon).", "relaxation of the sheet on the film with PET-MAD and D3, 16 runs (217 atoms): 656 to 1,534 s each on 4 vCPUs (AMD EPYC).", "r²SCAN+rVV10 relaxation of the stack in our DFT code, 16 runs (217 atoms): 129 to 228 s each on 16 vCPUs (AMD EPYC, Intel Xeon)."]}